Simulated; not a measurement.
{"formula": "Cs2RbAl3F12", "space_group": "R-3m", "property": "Bader charges", "method": {"name": "r²SCAN, with Bader's analysis of the density", "program": "our DFT code", "known_error": "In our tests on over 100 crystals, our DFT code's and VASP's mean charges of an element differed by 0.01 e in the median, and by about 0.3 e at most, in perchlorates, where our DFT code's match a calculation with all the electrons."}, "notes": ["A Bader charge is not an oxidation state: in a salt it's usually smaller, and in an alloy it also counts how the atoms share the space.", "Our own script averages the atoms' charges, and gives any maximum of the density on a bond between two like atoms of a non-metal or metalloid to those atoms.", "The remaining notes are on the crystal's structure and ground state.", "The gap of a halide in r²SCAN is typically 25 to 35% too narrow, by our tests."], "values": {"mean_charges_e": {"Cs": 0.95, "Rb": 0.91, "Al": 2.64, "F": -0.89}, "mean_basin_volumes_Å3": {"Cs": 35.9, "Rb": 23.3, "Al": 3.0, "F": 14.3}}, "structure": {"cell": {"a": 7.08, "c": 19.036}, "sites": [["Cs", "6c", 0, 0, 0.3829], ["Rb", "3a", 0, 0, 0], ["Al", "9d", 0.5, 0, 0.5], ["F", "18h", 0.1243, 0.8757, 0.1559], ["F", "18h", 0.1463, 0.8537, 0.7424]], "relaxed_in": "r²SCAN", "starting_structure": "a calculated one from the Alexandria database"}, "ground_state": {"method": "r²SCAN", "program": "our DFT code", "energy_above_hull_meV_per_atom": 0, "magnetic_order": "none"}, "run_times": {"this_property": ["Our DFT code, r²SCAN single point with Bader charges (18 atoms, 162 k-points): 31 s on 4 vCPUs (Intel Xeon)."]}}